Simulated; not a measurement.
{"formula": "CaCO3", "space_group": "R-3c", "property": "effective masses", "method": {"name": "r²SCAN without spin–orbit coupling or phonons, as the bare bands' conductivity masses, averaged over each edge's carriers at 300 K", "program": "The DFT code and BoltzTraP2 26.3.1"}, "notes": ["A carrier's mass is the harmonic mean over directions.", "The distance to the next band is the least at one k-point, among the states within 0.1 eV of the edge.", "Coordinates of k are in the reciprocal axes of the conventional cell.", "The remaining notes are on the crystal's structure and ground state.", "The gap in r²SCAN is typically 20 to 30% too narrow, by our tests."], "caution": "Some of these results are doubtful; see the notes after them.", "values": {"electron_mass_mₑ": 2.1, "electron_masses_by_direction_mₑ": {"in the ab plane": 2.2, "along c": 1.9}, "electron_density_of_states_mass_mₑ": 3.4, "effective_density_of_conduction_states_at_300_K_per_cm3": 1.6e+20, "conduction_bottom_at": "near k = (0, 0, 1.07)", "distance_to_the_next_conduction_band_eV": 0.0, "hole_mass_mₑ": 3.3, "hole_masses_by_direction_mₑ": {"in the ab plane": 2.6, "along c": 7.5}, "hole_density_of_states_mass_mₑ": 8.6, "effective_density_of_valence_states_at_300_K_per_cm3": 6.3e+20, "valence_top_at": "zone-boundary point k = (0, 0.5, 1)", "distance_to_the_next_valence_band_eV": 0.04}, "structure": {"cell": {"a": 5.003, "c": 16.97}, "sites": [["Ca", "6b", 0, 0, 0], ["C", "6a", 0, 0, 0.25], ["O", "18e", 0.2571, 0, 0.25]], "relaxed_in": "r²SCAN", "starting_structure": "a measured one from the Crystallography Open Database"}, "ground_state": {"method": "r²SCAN", "program": "dft", "energy_above_hull_meV_per_atom": 0, "magnetic_order": "none"}, "notes_on_the_results": {"on_the_method": {"known_error": "We have no test on bands as narrow as its holes', whose masses depend strongly on the functional, and whose real carriers often hop as small polarons, while in our tests the electrons' masses of 12 semiconductors were 8% off HSE06's."}}, "run_times": {"this_property": ["r²SCAN single point with band energies, 4 runs (10 atoms, 108 k-points): from 2 s (bands at 17 k-points) to 12 s (bands at 134 k-points) on 4 vCPUs, summing to 23 s.", "r²SCAN single point with band energies, 3 runs (10 atoms, 108 k-points): from 3 s (bands at 320 k-points) to 5 s (bands at 287 k-points) on 16 vCPUs, summing to 12 s.", "BoltzTraP2, band interpolation and Boltzmann transport (10 atoms, 4 bands, 453 irreducible k-points): 30 s on 4 vCPUs (Intel Xeon).", "Together these used 6.7 vCPU-minutes."]}}